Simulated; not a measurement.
{"reaction": "Hf(MeCp)(OiPr)3 → Hf(MeCp)(OH)(OiPr)2 + propene", "what": "Loss of an alkene from OiPr in triisopropoxo(methylcyclopentadienyl)hafnium, in the gas", "ligands": {"MeCp": "methylcyclopentadienyl", "OiPr": "isopropoxo", "OH": "hydroxo"}, "about": "Each species is calculated as one uncharged molecule in vacuum, in its lowest form found, whatever its form in a real solid, liquid or vapour. Molecules are chosen to fill series, and some have never been made.", "series": ["Loss of an alkene from OiPr in M(MeCp)(OiPr)3, in the gas", "Loss of an alkene from OiPr in Hf(OiPr)3Z, in the gas"], "method": {"program": "The DFT code, in Gaussian basis sets, with all electrons and scalar relativity (X2C).", "structures": "Shapes, conformers and spins were searched with the learned potential OrbMol-v2. The lowest few of each spin were then relaxed in PBE0-D3(BJ), which also gave the harmonic vibrations. That used x2c-TZVPPall on C and H, and the energies' basis on other atoms.", "energies": "Single points on those structures, each with a search for lower electronic states, in x2c-TZVPPall (quadruple zeta from K on) with added diffuse functions, and with no counterpoise correction. Open shells are unrestricted, and so is a singlet where that lowers it. Each species has the spin that is lowest in ωB97M-V, which is the main method. ωB97M(2) is a double hybrid.", "thermal_terms": "An ideal gas at 1 bar, of rigid rotors with PBE0-D3(BJ)'s unscaled harmonic vibrations. The entropy of modes under about 100 cm⁻¹ is damped by Grimme's formula. Only one conformer counts, so entropies and free energies of floppy molecules are rough. All the methods share these terms, and the spin–orbit shift.", "charges_and_bond_orders": "Intrinsic charges and spin populations come from the DFT code's own form of intrinsic atomic orbitals, and bond orders are Wiberg–Mayer indices in similar orbitals.", "spin_orbit_coupling": "Its shift is that of self-consistent two-component PBE0, in a triple-zeta basis with spin–orbit core potentials on heavy atoms. A light degenerate radical has its first-order lowering instead, and a free F, Cl or Br atom has its hydride's shift plus that lowering (an atom's from the DFT code's built-in PBE atom)."}, "check_against_measurements": "This kind of step is unchecked, as the check had no such case. On 16 measured enthalpies of reductive elimination (of H2, CH4, SiH4 or a halogen, mostly from groups 13 and 14), ωB97M-V is off by a mean of 11 kJ/mol (3.7%), and passes the marks that were set beforehand.", "check_of_the_search": "Of 139 random reactions that were searched again, with 2.5 times the effort and other random starts, 0 of 263 species and 2 of 32 saddles came out over 4 kJ/mol lower. The largest fall in a barrier was 41 kJ/mol (13%). The reaction enthalpies moved by a mean of 0.1 kJ/mol (0.04%). That leaves out 1 whose repeat hadn't ended.", "products_less_reactants": {"enthalpy_at_298_K_kJ_per_mol": {"ωB97M-V": 70.8, "PBE0-D3(BJ)": 80.0, "r²SCAN-D4": 73.8, "ωB97M(2)": 74.8}, "agreement": "The 4 values agree on its sign. They span 9 kJ/mol, or 13% of ωB97M-V's.", "its_parts_kJ_per_mol": {"ωB97M-V electronic energy": 82.7, "spin–orbit shift": 0.0, "PBE0-D3(BJ) zero-point energy": -15.0, "heating to 298 K": 3.1}, "PBE0-D3(BJ)_entropy_at_298_K_J_per_mol_K": 194, "ωB97M-V_Gibbs_energy_at_1_bar_kJ_per_mol": {"298 K": 13, "500 K": -29, "700 K": -72}, "D3(BJ)_dispersion's_part_of_PBE0's_value_kJ_per_mol": 15.7}, "barrier": {"path": "One step, in the reactant's spin, in which a hydrogen moves from the alkyl group's second carbon to the ligand's donor atom, whose bond to that group breaks. No other mechanism was searched, and one may be faster.", "search": "It's the lowest found in 48 tries with the learned potential OrbMol-v2, refined in PBE0-D3(BJ). Only the potential's own saddle, which lies close by, was followed downhill to both sides.", "check_against_measurements": "This kind of step is unchecked, as the check had no such case. A check on 9 measured activation energies (of β-hydride elimination from alkyls of B, Al and Ga, and of the decay of SiH4, Si2H6 and GeH4) missed its marks, as only 5 gave a saddle in PBE0. With ωB97M-V added for such saddles, 9 of the same cases give one, and ωB97M-V is off by a mean of 10 kJ/mol (6.3%), and most on Si2H6, whose saddle lies under its products. Its changes between like molecules are 83% off, and too few are clear for a verdict.", "from_the_separate_reactants_to_the_saddle_without_tunnelling": {"enthalpy_at_298_K_kJ_per_mol": {"ωB97M-V": 263.0, "PBE0-D3(BJ)": 257.3, "r²SCAN-D4": 239.4, "ωB97M(2)": 260.6}, "agreement": "The 4 values agree on its sign. They span 24 kJ/mol, or 9% of ωB97M-V's.", "its_parts_kJ_per_mol": {"ωB97M-V electronic energy": 283.9, "spin–orbit shift": -0.2, "PBE0-D3(BJ) zero-point energy": -21.6, "heating to 298 K": 0.8}, "PBE0-D3(BJ)_entropy_at_298_K_J_per_mol_K": 9, "ωB97M-V_Gibbs_energy_at_1_bar_kJ_per_mol": {"298 K": 260, "500 K": 259, "700 K": 257}, "D3(BJ)_dispersion's_part_of_PBE0's_value_kJ_per_mol": -0.4}, "saddle_in_PBE0-D3(BJ)": {"imaginary_wavenumber_cm⁻¹": 1874, "breaking": [{"bond": "C–H", "length_Å": 1.327, "order": 0.44}, {"bond": "O–C", "length_Å": 1.994, "order": 0.38}], "forming": [{"bond": "O–H", "length_Å": 1.322, "order": 0.32}], "moving_hydrogen's_intrinsic_charge_e": 0.34, "centre's_intrinsic_charge_e": 1.47, "atoms_Å": "Hf 0.000 0.000 0.000; C -1.035 -0.591 -2.217; C -1.347 0.771 -2.007; C -0.889 1.924 -2.833; C -2.200 0.830 -0.881; C -2.439 -0.487 -0.424; C -1.717 -1.367 -1.249; H -0.384 -0.971 -2.990; H 0.053 1.700 -3.333; H -0.733 2.811 -2.219; H -1.630 2.165 -3.600; H -2.603 1.734 -0.448; H -3.042 -0.762 0.428; H -1.666 -2.441 -1.147; C 3.238 -2.618 -0.846; C 1.750 -2.687 -0.554; C 1.432 -3.708 0.523; O 1.292 -1.430 -0.168; H 3.784 -2.341 0.060; H 3.616 -3.580 -1.195; H 3.440 -1.866 -1.610; H 1.231 -2.984 -1.478; H 1.934 -3.436 1.455; H 1.762 -4.707 0.230; H 0.358 -3.740 0.714; C 2.439 3.433 0.558; C 2.839 2.087 0.438; C 2.974 1.187 1.606; O 1.055 1.597 -0.306; H 2.273 3.824 1.556; H 2.777 4.139 -0.191; H 1.359 2.823 0.088; H 3.327 1.769 -0.476; H 2.232 1.421 2.370; H 3.968 1.355 2.037; H 2.894 0.137 1.329; C -0.587 0.562 4.204; C -1.171 -0.211 3.035; C -1.202 -1.705 3.307; O -0.433 0.053 1.886; H -0.563 1.629 3.977; H 0.435 0.228 4.398; H -1.178 0.413 5.110; H -2.205 0.134 2.877; H -1.793 -1.933 4.196; H -1.637 -2.238 2.459; H -0.186 -2.077 3.457"}}, "rates": {"method": "Transition-state theory for this one path, with no tunnelling or recrossing. It's capped where the step or its reverse would outrun the collisions of hard spheres 5 Å across. It's the forward rate alone, in the high-pressure limit, so a small molecule at a reactor's pressure can be far slower, and a surface far faster. The rates aren't checked against measurements, and an error of 10 kJ/mol changes one 8-fold at 300 °C. The methods share their entropies, whose error can be tenfold too, and isn't in the spread.", "200 °C": {"log10_of_the_rate_per_s": {"ωB97M-V": -15.6, "PBE0-D3(BJ)": -15.0, "r²SCAN-D4": -13.0, "ωB97M(2)": -15.3}, "spread_across_methods_in_powers_of_ten": 2.6, "in_ωB97M-V": {"set_by": "the saddle", "ΔH_kJ_per_mol": 264, "log10_of_the_prefactor_of_exp(−ΔH/RT)_per_s": 13.5}}, "300 °C": {"log10_of_the_rate_per_s": {"ωB97M-V": -10.4, "PBE0-D3(BJ)": -9.9, "r²SCAN-D4": -8.3, "ωB97M(2)": -10.2}, "spread_across_methods_in_powers_of_ten": 2.1, "in_ωB97M-V": {"set_by": "the saddle", "ΔH_kJ_per_mol": 264, "log10_of_the_prefactor_of_exp(−ΔH/RT)_per_s": 13.6}}, "400 °C": {"log10_of_the_rate_per_s": {"ωB97M-V": -6.8, "PBE0-D3(BJ)": -6.4, "r²SCAN-D4": -5.0, "ωB97M(2)": -6.6}, "spread_across_methods_in_powers_of_ten": 1.8, "in_ωB97M-V": {"set_by": "the saddle", "ΔH_kJ_per_mol": 264, "log10_of_the_prefactor_of_exp(−ΔH/RT)_per_s": 13.7}}}, "species": [{"species": "Hf(MeCp)(OiPr)3", "name": "triisopropoxo(methylcyclopentadienyl)hafnium", "formula": "C15H28HfO3", "spin": "singlet", "starts_relaxed": {"by the learned potential": 48, "by DFT, until clearly higher": 2}, "in_PBE0-D3(BJ)": {"bonds_to_the_centre": [{"ligand": "MeCp", "count": 1, "binds": "by 5 of its 5 possible donor atoms", "distances_Å": {"Hf–C": [2.507, 2.521, 2.527, 2.531, 2.542]}, "sum_of_those_bonds'_orders": 1.02, "ligand's_intrinsic_charge_e": -0.38}, {"ligand": "OiPr", "count": 3, "distances_Å": {"Hf–O": 1.923}, "bond_order": 0.99, "relaxed_force_constant_N_per_m": 363, "ligand's_intrinsic_charge_e": -0.35}], "angles_degrees": {"MeCp–Hf–O": [112, 114, 116], "O–Hf–O": [105]}, "centre's_charge_e": {"intrinsic": 1.47, "Bader": 2.56}, "dipole_moment_D": 0.79, "highest_filled_level_eV": -6.57, "orbital_gap_eV": 6.34, "zero_point_energy_kJ_per_mol": 1063.8, "entropy_at_298_K_J_per_mol_K": 716, "strongest_harmonic_infrared_bands_[cm⁻¹,km/mol]": [[811, 125], [1049, 282], [1209, 1089], [1248, 152], [3127, 268]], "atoms_Å": "Hf 0.000 0.000 0.000; C -0.931 -0.284 -2.311; C -1.337 1.010 -1.911; C -0.925 2.299 -2.536; C -2.231 0.849 -0.830; C -2.403 -0.535 -0.588; C -1.602 -1.236 -1.504; H -0.233 -0.506 -3.105; H 0.103 2.254 -2.899; H -0.994 3.123 -1.827; H -1.570 2.536 -3.386; H -2.703 1.651 -0.282; H -3.017 -0.972 0.185; H -1.492 -2.307 -1.565; C 1.097 -3.749 0.478; C 1.835 -2.702 -0.337; C 1.876 -3.054 -1.813; O 1.251 -1.452 -0.153; H 0.068 -3.846 0.121; H 1.582 -4.724 0.398; H 1.068 -3.459 1.529; H 2.870 -2.644 0.031; H 0.862 -3.143 -2.211; H 2.391 -4.003 -1.975; H 2.398 -2.277 -2.375; C 0.719 3.629 1.075; C 1.574 2.878 0.070; C 3.027 2.813 0.502; O 1.082 1.588 -0.110; H 0.746 3.120 2.041; H 1.076 4.652 1.209; H -0.320 3.668 0.740; H 1.523 3.406 -0.894; H 3.108 2.307 1.467; H 3.453 3.815 0.597; H 3.615 2.254 -0.227; C -1.209 0.877 3.928; C -1.499 -0.186 2.884; C -1.418 -1.587 3.462; O -0.602 -0.060 1.827; H -1.271 1.872 3.484; H -0.201 0.742 4.327; H -1.921 0.819 4.754; H -2.519 -0.026 2.502; H -2.134 -1.719 4.275; H -1.629 -2.331 2.690; H -0.414 -1.774 3.848"}}, {"species": "Hf(MeCp)(OH)(OiPr)2", "name": "hydroxodiisopropoxo(methylcyclopentadienyl)hafnium", "formula": "C12H22HfO3", "spin": "singlet", "starts_relaxed": {"by the learned potential": 48, "by DFT, until clearly higher": 2}, "in_PBE0-D3(BJ)": {"bonds_to_the_centre": [{"ligand": "MeCp", "count": 1, "binds": "by 5 of its 5 possible donor atoms", "distances_Å": {"Hf–C": [2.509, 2.511, 2.523, 2.524, 2.532]}, "sum_of_those_bonds'_orders": 1.04, "ligand's_intrinsic_charge_e": -0.38}, {"ligand": "OH", "count": 1, "distances_Å": {"Hf–O": 1.947}, "bond_order": 0.97, "relaxed_force_constant_N_per_m": 288, "ligand's_intrinsic_charge_e": -0.4}, {"ligand": "OiPr", "count": 2, "distances_Å": {"Hf–O": 1.919}, "bond_order": 0.99, "relaxed_force_constant_N_per_m": 366, "ligand's_intrinsic_charge_e": -0.36}], "angles_degrees": {"MeCp–Hf–O": [112, 114, 115], "O–Hf–O": [105]}, "centre's_charge_e": {"intrinsic": 1.5, "Bader": 2.56}, "dipole_moment_D": 1.67, "highest_filled_level_eV": -6.68, "orbital_gap_eV": 6.41, "zero_point_energy_kJ_per_mol": 839.4, "entropy_at_298_K_J_per_mol_K": 645, "strongest_harmonic_infrared_bands_[cm⁻¹,km/mol]": [[349, 193], [1051, 155], [1206, 446], [1235, 336], [3130, 192]], "atoms_Å": "Hf 0.000 0.000 0.000; C -2.337 0.861 0.303; C -2.447 -0.548 0.351; C -3.185 -1.410 -0.617; C -1.756 -0.978 1.504; C -1.255 0.159 2.183; C -1.617 1.295 1.442; H -2.747 1.495 -0.470; H -2.752 -2.409 -0.670; H -4.230 -1.516 -0.315; H -3.169 -0.982 -1.620; H -1.633 -2.006 1.815; H -0.668 0.148 3.089; H -1.364 2.317 1.680; O 0.812 1.702 -0.481; H 0.717 2.644 -0.394; C 0.205 -3.241 -2.210; C -0.212 -1.869 -2.705; C 0.664 -1.387 -3.846; O -0.165 -0.950 -1.659; H 0.149 -3.981 -3.011; H -0.442 -3.568 -1.394; H 1.231 -3.208 -1.837; H -1.249 -1.929 -3.066; H 1.705 -1.332 -3.520; H 0.355 -0.393 -4.169; H 0.602 -2.066 -4.699; C 3.195 -1.145 2.485; C 1.884 -1.732 1.997; C 2.048 -3.160 1.509; O 1.367 -0.940 0.974; H 3.601 -1.729 3.313; H 3.925 -1.137 1.673; H 3.050 -0.117 2.821; H 1.170 -1.733 2.835; H 2.753 -3.191 0.675; H 1.093 -3.558 1.162; H 2.424 -3.805 2.306"}}, {"species": "propene", "name": "propene", "formula": "C3H6", "smiles": "C=CC", "spin": "singlet"}], "run_times": ["search over shapes, conformers and spins, with the learned potential OrbMol-v2, 3 runs (9 to 47 atoms): 18 to 659 s each on 4 vCPUs (AMD EPYC).", "PBE0-D3(BJ) relaxations and vibrations, in the DFT code (47 atoms): 990 s on 32 vCPUs (AMD EPYC).", "single points in four functionals, with PBE0's charges and bond orders, in the DFT code, 2 runs (47 atoms): 298 to 374 s each on 32 vCPUs (AMD EPYC).", "PBE0-D3(BJ) relaxations and vibrations, in the DFT code (38 atoms): 1,155 s on 16 vCPUs (AMD EPYC).", "single points in four functionals, with PBE0's charges and bond orders, in the DFT code (38 atoms): 493 s on 16 vCPUs (AMD EPYC).", "PBE0-D3(BJ) relaxations and vibrations, in the DFT code (9 atoms): 12 s on 4 vCPUs (AMD EPYC).", "single points in four functionals, with PBE0's charges and bond orders, in the DFT code (9 atoms): 27 s on 4 vCPUs (AMD EPYC).", "PBE0 single points without and with spin–orbit coupling, in the DFT code, 3 runs (38 to 47 atoms): 42 to 74 s each on 16 vCPUs (AMD EPYC).", "PBE0 single points without and with spin–orbit coupling, in the DFT code (9 atoms): 4 s on 4 vCPUs (AMD EPYC).", "search for the saddle point, with the learned potential OrbMol-v2 (47 atoms): 2,108 s on 4 vCPUs (AMD EPYC).", "PBE0-D3(BJ) saddle search and vibrations, in the DFT code (47 atoms): 693 s on 32 vCPUs (AMD EPYC)."]}